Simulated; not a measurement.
{"property": "adsorption energy beyond DFT", "adsorbate": "SiMe3Cl", "adsorbate_name": "chlorotrimethylsilane", "adsorbate_formula": "C3H9ClSi", "surface": "bare Cu(111)", "series": ["Adsorption of trimethylsilyl compounds, Me3SiX, on bare Cu(111), changing the group X", "Adsorption of the methylchlorosilanes on bare Cu(111), changing the number of Cl", "Adsorption of SiMe3Cl on the close-packed faces of bare metals, changing the metal", "Adsorption of SiMe3Cl on bare Cu, changing the face", "Adsorption of SiMe3Cl on the metals, nitrides and oxides that meet in selective deposition, changing the surface"], "definition": "The energy of the slab with one adsorbate, less those of the relaxed clean slab and the free adsorbate, so that a negative one means binding. It has no zero-point, thermal or spin–orbit term.", "slab": "The slab was cut from the bulk crystal, with 4 atomic layers. The lowest 2 are held at the bulk's places. Its cell has 64 Cu, and one adsorbate on one side, which is 1.14 per nm².", "structures": "A value beyond DFT is from single points on r²SCAN+rVV10's lattice and structures, and not at its own minimum. The structure with the adsorbate is the lowest found in which it stays whole, from poses that learned potentials proposed. Its Cl is bonded to 1 Cu of the surface.", "methods": {"RPA": "Exact exchange and the RPA's correlation on PBEsol's orbitals, with PAW, cutoffs of 570 eV for the orbitals and 200 eV for the response, and the DFT code's own corrections for that cutoff and for the mesh. It takes the whole slab, without spin, in a cell 26 Å high, with a shifted 2×2 mesh, and the free adsorbate in a box. The slab has Fermi–Dirac smearing of 0.1 eV.", "the functionals": "Plane-wave PAW DFT, with a dipole correction and Gaussian smearing of 0.2 eV, extrapolated to none. r²SCAN+rVV10 relaxed the slabs at a cutoff of 570 eV with a shifted 2×2 mesh, and their energies are single points with a shifted 4×4 mesh. rev-vdW-DF2 and vdW-DF2 each relaxed the lowest structure and its references again, with no search of its own (so a looser form may be lower in it) and with the slab scaled to its own lattice, at 510 eV (570 for vdW-DF2). The free adsorbate is in a box, at Γ with 0.01 eV of smearing, relaxed from a conformer that the learned potential OrbMol chose. The DFT code's cutoffs are the middle of a smooth edge, and its single points have its search for lower electronic states. The slab's runs have no spin."}, "known_errors": {"beyond DFT": "This sort of face and adsorbate is unchecked against measurements. Against 16 measured energies of NH₃ and small organic molecules on Cu, Ag, Au and Pt, RPA erred by 0.12 eV (18%) on average, and missed our marks for changes between like cases; r²SCAN+rVV10 erred by 0.22 eV (31%) in the same cases. In tests of convergence alone, a finer mesh or a higher response cutoff moved the RPA by 0.01 eV (1%) on average.", "the functionals": "Against 16 measured energies of NH₃ and small organic molecules on Cu, Ag, Au and Pt, r²SCAN+rVV10 failed our check. It missed them by 0.22 eV on average (31% of their mean), always binding too strongly, and changes between like cases by 0.22 eV (42%). The other methods' errors in the energies were 11% in rev-vdW-DF2, 34% in vdW-DF2 and 55% in RPBE (4 cases). None of those adsorbates had Cl or Si. Against the RPA on its own structures, on Cu, Ru, Mo and TiN, r²SCAN+rVV10 bound molecules more strongly by 0.42 eV on average (44%, in 38 cases), and atoms and radicals by 0.45 eV (12%, in 17). rev-vdW-DF2 did so by 21% and 13%. In 70 random cases, two searches that were at least as thorough as this one differed by over 0.05 eV in five (by up to 1.2 eV, or about 50%), and in a sixth only one of them found a minimum with the molecule whole. So a lower structure is missed in a few per cent or more. In 25 cases, 1.3 to 2 times the area moved the energy by 0.02 eV on average (1%), and 0.19 at most. On ten metallic faces two more held layers moved CO's and O's energies by 0.06 eV on average (2%), and by 0.13 at most."}, "adsorption_energy_eV": {"RPA": -0.27, "r²SCAN+rVV10": -0.57, "rev-vdW-DF2": -0.44, "vdW-DF2": -0.39}, "agreement": "All the methods agree on the sign.", "structure": {"about": "In Å, from the slab's nearest atom, with z along the outward normal.", "cell_ang": [[10.07, 0.0, 0.0], [-5.035, 8.721, 0.0], [0.0, 0.0, 27.0]], "adsorbate": ["Si -1.28 -0.75 3.92", "C -2.83 0.17 3.53", "H -2.82 0.54 2.49", "H -3.72 -0.46 3.65", "H -2.94 1.04 4.18", "C 0.25 0.22 3.53", "H 0.23 0.58 2.49", "H 0.33 1.10 4.17", "H 1.16 -0.38 3.66", "C -1.27 -1.40 5.67", "H -0.38 -2.00 5.86", "H -1.27 -0.56 6.38", "H -2.14 -2.01 5.86", "Cl -1.25 -2.49 2.71"], "nearest_atoms_of_the_slab": ["Cu 0.00 0.00 0.00", "Cu -2.53 0.00 0.00", "Cu -1.26 -2.19 0.09", "Cu 1.25 2.17 0.02", "Cu -3.78 2.17 0.02", "Cu -1.26 2.17 0.02", "Cu -5.04 -0.01 0.01", "Cu 2.52 -0.01 0.02", "Cu 0.00 -4.39 0.01", "Cu -2.53 -4.38 0.01", "Cu 1.27 -2.19 0.01", "Cu -3.80 -2.19 0.01"]}, "run_times": ["the RPA on PBEsol's orbitals, in the DFT code (78 atoms): 168 s on one H200.", "the RPA on PBEsol's orbitals, in the DFT code (64 atoms): 168 s on one H100.", "the RPA on PBEsol's orbitals, for the free adsorbate, in the DFT code (14 atoms): 30 s on one H200."]}